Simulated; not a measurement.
{"formula": "IrSi3", "space_group": "P6_3mc", "property": "sound speeds, the Debye temperature, and rough estimates of the thermal conductivity", "method": {"name": "Christoffel's equation for sound, starting from the crystal as relaxed in BEEF-vdW", "program": "VASP 6.6.1", "in_general": "The elastic constants, from strained cells in the ground state's own method, give the speeds and the Debye temperature. Cahill's model gives the conductivity of a glass, and Slack's formula a rough one for the crystal, with no scattering calculated and the anharmonicity guessed from Poisson's ratio. In our test on 51 measured crystals, with r²SCAN's elastic constants, Slack's was typically off by a factor of 2.6, either way. The ground state's own program gives the stresses. Our own scripts fit the elastic constants to them, and apply the published formulas."}, "caution": "Some of these results are doubtful; see the notes after them.", "structure": {"cell": {"a": 4.769, "c": 6.443}, "sites": [["Ir", "2b", "1/3", "2/3", 0], ["Si", "6c", 0.167, 0.833, 0.3238]], "relaxed_in": "BEEF-vdW", "starting_structure": "a calculated one from the Materials Project"}, "values": {"longitudinal_sound_speed_of_a_polycrystal_in_km/s": null, "shear_sound_speed_of_a_polycrystal_in_km/s": null, "Debye_mean_of_the_sound_speeds_in_km/s": null, "highest_sound_speed_in_any_direction_in_km/s": null, "lowest_sound_speed_in_any_direction_in_km/s": null, "acoustic_impedance_of_a_polycrystal_in_MRayl": null, "Debye_temperature_from_the_elastic_constants_in_K": null, "least_lattice_thermal_conductivity_at_300_K_by_Cahill's_model_in_W/(m_K)": null, "lattice_thermal_conductivity_at_300_K_by_Slack's_formula_in_W/(m_K)": null}, "notes_on_the_results": {"notes": ["Sound, from the elastic constants by VASP's BEEF-vdW: there are no speeds to give.", "Stiffness: a strain of about 2% moves atoms by up to 0.36 Å, too far for the stresses to be taken as linear in it, so there are no reliable elastic constants. The crystal is very soft along that motion, or unstable. Atoms of the site Si move furthest, one of them roughly along [011], under the strain ε₁ = −0.5%, ε₂ = −1.5%, ε₄ = −1.5%, ε₅ = +2.6%, ε₆ = −1.7% (x along a and y in the plane of a and b).", "A linear fit to the stresses all the same gives, in GPa, C₁₁ = 35.6, C₁₂ = 322, C₁₃ = 57.5, C₃₃ = 156, C₄₄ = 9.6 (atoms relaxed under strains of about 2%, x along a and y in the plane of a and b). By those the crystal would be mechanically unstable. These numbers may be far off, and don't count as results."]}, "run_times": {"this_calculation": ["The learned potential PET-OMat, finite-difference Hessian to precondition DFT's relaxation, 4 runs (8 atoms): 9 to 11 s each on 4 vCPUs (Intel Xeon), summing to 41 s.", "VASP, BEEF-vdW relaxation in a fixed cell for the elastic constants, 4 runs (8 atoms, 2,156 k-points): from 3.8 min (3 steps) to 44 min (10 steps) on 16 vCPUs, summing to 86 min.", "Together these used 23 vCPU-hours."]}}